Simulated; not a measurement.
{"title": "Selective deposition: the packing of a layer of Hacac [acetylacetone (enol)] on amorphous TiO₂ with 4.1 OH per nm²", "series": [{"series": "Selective deposition: a layer of Hacac [acetylacetone (enol)] on each surface", "what_changes": "the surface"}, {"series": "Selective deposition: a layer of each inhibitor on amorphous TiO₂ with 4.1 OH per nm²", "what_changes": "the inhibitor"}], "layer": "a layer of C₅H₇O₂ from Hacac, held by O–Ti bonds, in place of some of the face's OH", "equation": "Hacac + OH* → C₅H₇O₂* + H₂O", "notation": "A star marks what is bound to the surface.", "method": {"slab": "The slab is a free film of fixed area, which a learned potential quenched from the melt and r²SCAN+rVV10 relaxed. Its lower part is held, and its back is bare. r²SCAN+rVV10 chose the places of three split water molecules on top, and found none of the potential's annealed forms lower. For this record DFT relaxed all but the 47 held atoms of the slab's 117 (Ti₃₆H₆O₇₅), in a periodic cell of 13.00 by 13.00 Å at 120° (1.46 nm²) that is 30 Å high.", "dft": "Plane-wave PAW DFT, with a cutoff of 540 eV (around which the plane waves fade out), the Γ point alone, Gaussian smearing of 0.01 eV and a dipole correction. Each gas is one molecule in a box, at the same cutoff. Structures were converged on r²SCAN+rVV10's own forces, nearly always to 0.04 eV/Å, and to 0.1 unless a doubt says otherwise, by our optimiser, in which a learned potential only chooses the next point. Each energy is then a single point with a search for lower electronic states, magnetic ones included. The values in HSE06-D3(BJ), optB88-vdW, rev-vdW-DF2 and ωB97M-V are such single points on r²SCAN+rVV10's structures, and not those methods' own minima or saddles.", "form": "Its form is the product of a first reaction on the clean face: condensation of its O–H with the face's O–H group. Our rule on r²SCAN+rVV10's rates picked it as the likeliest to last, of the forms that were calculated.", "search": "Molecules were added one at a time, from 333 starts in all, which the potential PET-MAD (PET-MAD-S 1.6, learned from r²SCAN without spin), with D3(BJ) added, relaxed and ranked. In that search each took the lowest site that was left, and the earlier ones kept theirs, though DFT may have preferred other sites at each coverage. The best were also annealed from 450 K with a second learned potential. At each listed coverage DFT took a few steps from the best few of each search, and relaxed the lowest. A lower packing may exist."}, "known_errors": ["This method's transition states missed our check against measurements: r²SCAN+rVV10 put 18 of 19, mostly of small molecules on silicon and metals, lower against the gas than experiments do, and was off by 0.38 eV on average (76% of their mean size, or 3.7 decades in a rate at 250 °C), and rev-vdW-DF2 by 0.30 eV (59%). A second check judged r²SCAN+rVV10's mean errors by pass marks that we fixed beforehand. Its measurements are mostly of small molecules, and its desorptions mostly of weakly bound ones, near 200 K. The 55 free-energy barriers to desorption from metals were 22% off, mostly too high, which passes, but is no better than guessing one value for all (rev-vdW-DF2 was 30% off, mostly too low, and misses). Without Au and Ag r²SCAN+rVV10's error is 32%, which would miss. The 31 on bare oxides and graphite were 18% off, which passes (rev-vdW-DF2 was 29% off, and misses). The 20 prefactors of desorption were 1.5 decades off, mostly too high, which only just passes, but is no better than guessing one value for all. The 16 free-energy barriers to a first reaction on metals were 26% off, mostly too low, which misses (rev-vdW-DF2 was 26% off, mostly too low, and misses). The 14 free-energy barriers to a layer's decomposition on metals were 51% off, mostly too high, which misses, and is no better than guessing one value for all (rev-vdW-DF2 was 50% off, and misses). The worst was four times too high, in a perfect layer that left its fragments no free site, and 3 more layers gave no value. The 10 chances that a precursor reacts at a collision were 4.2 decades off, too high in 8, which misses, and is no better than guessing one value for all (rev-vdW-DF2 was 4.0 decades off, too high in 8, and misses). About half of those references are our estimates from the dose that saturates a face, whereas the calculation is for its best site. The 12 chances that H₂ or CH₄ reacts at a collision with a metal were 1.6 decades off, too high in 12, which passes (rev-vdW-DF2 was 1.0 decades off, too high in 10, and passes). The 43 full layers' densities were 27% off, which misses. On metals the outcome was right for 42 of 43 molecules that react on heating, and 18 of 27 that leave whole, which misses. Another 5 of its slowest cases hadn't ended. No rate was checked for a precursor of Mo, Ru or Hf, on a native oxide, or for any precursor on a layer.", "Of 30 random early layers that were searched again, twice as hard and from another seed, 28 (nine on conductors) were compared in r²SCAN+rVV10, as the other two had since been given another form. The full layer's count changed in 10 (36%), by one molecule in seven and by two in three, so its density is rough. At the same coverage the mean energy of adding moved by 0.05 eV on average (4% of its mean size), either way. The first molecule's moved by over 0.1 eV in five, and by 0.69 eV (32%) at most.", "This is one patch of 1.5 nm² of one glass, whose sites differ from each other and from other patches'. It has a hollow about 5 Å deep. In r²SCAN+rVV10 its three water molecules gain 1.35, 1.05 and 0.44 eV in turn, so the last is too weakly bound to stay even in moist air, and the second would probably desorb in a hot, dry reactor.", "Every molecule takes one form, that of the first on the clean face, and counts only if it lies about as close to the face as that. Later reactions, such as further bonds to the face or cross-links, are left out, as are the barriers to adding each molecule. The cell holds a whole number of molecules, so the density comes in steps of 0.68 per nm². A real layer has disorder and gaps that so small a cell can't show.", "Energies are electronic ones, extrapolated to no smearing, with no zero-point, thermal or entropy terms and no spin–orbit coupling. They hold for this slab and coverage, and the slab's size wasn't varied for this case.", "These are calculated steps on ideal slabs, and no forecast of whether or where a film grows, even where the methods agree. A rule that we built on such steps called 22 of 50 published cases of selective deposition rightly (44%), where always saying “no selectivity” gets 25."], "doubts": ["Some of these results are doubtful; see the notes after them."], "coverages": {"about": "An energy of adding is the equation's, for each molecule that was added since the row before, and is negative where that is favourable. Heights are those of each molecule's top atom above the clean face's four highest heavy atoms. The hidden share and the widest opening (a circle's diameter) are of the molecules' van der Waals spheres, seen from straight above. The spacing is the mean distance to the nearest molecule's foot. Charges are Bader's, for each molecule's largest fragment. All but the energies are r²SCAN+rVV10's.", "in_order": [{"molecules": 0, "per_nm2": 0.0, "protons_on_the_face": {"O–H": 6}, "dipole_e_Å": 0.3, "levels_from_the_vacuum_eV": {"highest_filled": -7.82, "lowest_empty": -4.6}}, {"molecules": 1, "per_nm2": 0.7, "energy_of_adding_eV": {"r²SCAN+rVV10": -1.05, "rev-vdW-DF2": -0.87, "optB88-vdW": -1.04, "HSE06-D3(BJ)": -1.08, "ωB97M-V": -1.09}, "bonds_to_the_face": {"O–Ti": {"for_each_molecule": 2.0, "mean_Å": 1.99}}, "heights_Å": [2.9], "spacing_Å": 13.0, "hidden_share": 0.23, "widest_opening_Å": 8.4, "charge_e": -0.54, "protons_on_the_face": {"O–H": 5}, "dipole_e_Å": 0.87, "levels_from_the_vacuum_eV": {"highest_filled": -6.51, "lowest_empty": -3.92}}, {"molecules": 2, "per_nm2": 1.4, "bonds_to_the_face": {"O–Ti": {"for_each_molecule": 2.0, "mean_Å": 2.01}}, "heights_Å": [3.1, 3.4], "spacing_Å": 5.3, "hidden_share": 0.43, "widest_opening_Å": 6.5, "charge_e": -0.58, "protons_on_the_face": {"O–H": 4}, "dipole_e_Å": 1.41, "levels_from_the_vacuum_eV": {"highest_filled": -5.93, "lowest_empty": -3.26}}, {"molecules": 3, "per_nm2": 2.0, "is": "the full layer", "bonds_to_the_face": {"O–Ti": {"for_each_molecule": 2.0, "mean_Å": 2.01}}, "heights_Å": [3.2, 3.4, 3.4], "spacing_Å": 4.7, "hidden_share": 0.64, "widest_opening_Å": 4.3, "charge_e": -0.61, "protons_on_the_face": {"O–H": 3}, "dipole_e_Å": 1.79, "levels_from_the_vacuum_eV": {"highest_filled": -5.47, "lowest_empty": -2.82}}, {"molecules": 4, "per_nm2": 2.7, "is": "one more than the full layer", "bonds_to_the_face": {"O–Ti": {"for_each_molecule": 2.5, "mean_Å": 2.11}}, "heights_Å": [2.0, 3.3, 3.3, 4.1], "spacing_Å": 4.0, "hidden_share": 0.81, "widest_opening_Å": 2.6, "charge_e": -0.64, "protons_on_the_face": {"O–H": 2}, "dipole_e_Å": 2.1, "levels_from_the_vacuum_eV": {"highest_filled": -5.21, "lowest_empty": -2.48}}]}, "full_layer": {"criterion": "By our own criterion the layer is full once further molecules would each gain over 1.0 eV less than the first, on average. That includes 0.4 eV, as its first molecule lies deeper than in the separate calculation on the clean face. The rest is, roughly and within bounds of our own, how much more weakly a molecule could bind and still be taken up and stay at 200 °C.", "molecules": 3, "per_nm2": 2.0, "count_by_each_method_among_the_listed_coverages": {"r²SCAN+rVV10": 3, "rev-vdW-DF2": 3, "optB88-vdW": 4, "HSE06-D3(BJ)": 3, "ωB97M-V": 3}}, "values": [{"quantity": "the energy of adding the first molecule", "eV": {"r²SCAN+rVV10": -1.05, "rev-vdW-DF2": -0.87, "optB88-vdW": -1.04, "HSE06-D3(BJ)": -1.08, "ωB97M-V": -1.09}, "agreement": "The slab's 5 methods with dispersion agree on the sign, and span 0.22 eV, or 21% of r²SCAN+rVV10's value."}, {"quantity": "the mean energy of adding a molecule, up to the full layer", "eV": {"r²SCAN+rVV10": -0.6, "rev-vdW-DF2": -0.46, "optB88-vdW": -0.65, "HSE06-D3(BJ)": -0.62, "ωB97M-V": -0.65}, "agreement": "The slab's 5 methods with dispersion agree on the sign, and span 0.19 eV, or 32% of r²SCAN+rVV10's value."}], "structure": {"about": "The full layer as r²SCAN+rVV10 relaxed it, in Å, without the hydrogens on carbon. The vacuum lies along +z.", "cell_in_the_plane": [[13.0, 0.0], [-6.5, 11.26]], "molecules": ["C 2.25 4.14 17.45; C 3.43 5.06 17.54; O 3.47 6.01 16.70; C 4.44 4.84 18.49; C 5.54 5.68 18.62; C 6.61 5.40 19.63; O 5.73 6.72 17.90", "C 0.58 6.61 19.31; C 0.17 7.62 18.28; O 0.34 7.29 17.07; C -0.35 8.86 18.69; C -0.77 9.83 17.79; C -1.13 11.21 18.24; O -0.86 9.64 16.52", "C 11.79 2.21 18.59; C 10.71 1.19 18.37; O 9.72 1.56 17.65; C 10.78 -0.07 18.94; C 9.89 -1.11 18.62; C 9.89 -2.38 19.41; O 9.06 -1.03 17.66"], "atoms_of_the_face_that_they_are_bonded_to": "Ti 2.80 9.88 15.67; Ti 9.04 2.14 15.95; Ti 5.06 7.21 16.09; Ti -0.33 8.19 15.31"}, "notes_on_the_results": {"doubts": ["Its first molecule's energy is -1.05 eV in r²SCAN+rVV10, where the separate calculation of its reactions on the clean face gave -0.50, at another site or in another pose or cell."]}, "run_times": ["search for a layer's packing with the learned potential PET-MAD and D3(BJ), 5 runs (131 to 187 atoms): 552 to 720 s each on 32 vCPUs (AMD EPYC).", "r²SCAN+rVV10 relaxation, with the learned potential PET-MAD choosing the steps, 3 runs (117 to 141 atoms): 31 to 464 s each on 16 vCPUs (AMD EPYC, Intel Xeon).", "r²SCAN+rVV10 single point, with a search for lower electronic states, 7 runs (117 to 165 atoms): 110 to 408 s each on 16 vCPUs (AMD EPYC, Intel Xeon).", "anneals by molecular dynamics, and relaxations with a learned potential, and not DFT, 4 runs (129 to 165 atoms): 126 to 156 s each on one shared H100.", "r²SCAN+rVV10 start of a relaxation, with the learned potential PET-MAD choosing the steps, 20 runs (129 to 165 atoms): 53 to 189 s each on 16 vCPUs (AMD EPYC, Intel Xeon).", "r²SCAN+rVV10 relaxation of a molecule in the DFT code, with the learned potential PET-MAD choosing the steps, 2 runs (3 to 15 atoms): 18 to 35 s each on 8 vCPUs (AMD EPYC).", "r²SCAN+rVV10 single point of a molecule in the DFT code, with a search for lower electronic states, 2 runs (3 to 15 atoms): 17 to 32 s each on 8 vCPUs (AMD EPYC).", "search for a layer's weakest molecule with the learned potential PET-MAD and D3(BJ) (159 atoms): 74 s on 16 vCPUs (AMD EPYC).", "rev-vdW-DF2 single point, with a search for lower electronic states, 6 runs (117 to 165 atoms): 54 to 77 s each on 16 vCPUs (AMD EPYC, Intel Xeon).", "optB88-vdW single point, with a search for lower electronic states, 6 runs (117 to 165 atoms): 57 to 106 s each on 16 vCPUs (AMD EPYC, Intel Xeon).", "HSE06-D3(BJ) single point, with a search for lower electronic states, 6 runs (117 to 165 atoms): 18 to 22 s each on one H200.", "ωB97M-V single point, with a search for lower electronic states, 6 runs (117 to 165 atoms): 38 to 50 s each on one H200.", "rev-vdW-DF2 single point of a molecule in the DFT code, with a search for lower electronic states, 2 runs (3 to 15 atoms): 11 to 20 s each on 8 vCPUs (AMD EPYC).", "optB88-vdW single point of a molecule in the DFT code, with a search for lower electronic states, 2 runs (3 to 15 atoms): 11 to 18 s each on 8 vCPUs (AMD EPYC).", "HSE06-D3(BJ) single point of a molecule in the DFT code, with a search for lower electronic states, 2 runs (3 to 15 atoms): 26 to 31 s each on 8 vCPUs (AMD EPYC, Intel Xeon).", "ωB97M-V single point of a molecule in the DFT code, with a search for lower electronic states, 2 runs (3 to 15 atoms): 32 to 61 s each on 8 vCPUs (AMD EPYC)."]}